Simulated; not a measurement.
{"material": "amorphous Si₇₄Sc₂₆ oxynitride with 27% N", "family": "silicate, aluminate and oxynitride glasses", "design": {"Al": 0, "Mg": 0, "Sr": 0, "La": 0, "Y": 0, "Sc": 26, "Ta": 0, "Ti": 0, "nitrogen": 27}, "nominal_atomic_percent": {"Si": 27.95, "Sc": 9.82, "O": 45.43, "N": 16.8}, "method": "A learned potential (a NEP fitted to r²SCAN) cooled 16 melts of about 401 atoms from 4073 K at 7 K/ps in LAMMPS. Anions were kept from pairing in the melts, and any percentage of N in the name is of the anions. The densities and neighbours are the potential's, at 300 K, over the 16 that stayed amorphous. The mean coordination counts the anions around a cation, which lie within 2.75 Å of Sc and 2.1 Å of Si, or 0.1 Å more for nitrogen. The neighbours are counted in the same way. The rest are means over small cells, which the potential quenched faster. r²SCAN in the DFT code relaxed the atoms without spin, in a cell whose volume the potential had set, and HSE06 was run on the result. A gap lies between a cell's highest filled and lowest empty levels at Γ, so tail and defect states count. The formation energy is from the elements' crystals and O₂ and N₂ molecules, with no correction. The quench is many orders of magnitude faster than any real melt's, and the glass has no hydrogen or pores, so a deposited film may be denser or lighter. This composition may crystallise, unmix or lose nitrogen when it is really melted.", "check_against_measurements": {"summary": "This method's density was compared with 56 measurements on bulk silicate, aluminate and oxynitride glasses, of which 23 were new after the potential's last refit. It was 4% low on average and 11% low at worst, in the only glass with Ta, and a change between two glasses was off by 3.7% (root mean square). Only one glass had Ti, and every one with nitrogen also had Mg, Sr, Sc, Y or La. The number density is the same quantity over the known mean mass, so it has the same errors. No deposited film was compared, and nor was any gap, formation energy or coordination number.", "properties": {"density": {"bar": "met", "least_change_taken_as_resolved": "8%"}, "number density": {"bar": "met", "least_change_taken_as_resolved": "8%"}}}, "density_g_per_cm3": {"mean": 2.802, "standard_error": 0.012}, "atoms_per_nm3": {"mean": 77.111, "standard_error": 0.327}, "mean_coordination": {"mean": 4.385, "standard_error": 0.011}, "formation_energy_ev_per_atom": {"mean": -2.519, "standard_error": 0.015}, "r2scan_gap_ev": {"mean": 3.28, "standard_error": 0.125}, "hse06_gap_ev": {"mean": 4.402, "standard_error": 0.114}, "each_glass_density_g_per_cm3": [2.768, 2.79, 2.839, 2.815, 2.777, 2.815, 2.705, 2.835, 2.797, 2.742, 2.848, 2.785, 2.825, 2.879, 2.871, 2.744], "neighbours": {"Sc": {"O": {"number": 4.134, "distance_angstrom": 2.166}, "N": {"number": 1.331, "distance_angstrom": 2.25}}, "Si": {"O": {"number": 2.544, "distance_angstrom": 1.644}, "N": {"number": 1.463, "distance_angstrom": 1.725}}}, "small_cells": {"asked": 6, "relaxed": 6, "with_hse06": 6, "whose_relaxation_ended_early": 0, "with_crystalline_order": 0}, "run_times": ["a learned potential's quench at 7 K/ps in LAMMPS, 4 melts to a run, 4 runs (400 to 402 atoms): 4,187 to 5,586 s each on 4 vCPUs (AMD EPYC).", "a learned potential's quench of 6 small cells in LAMMPS (82 atoms): 287 s on 4 vCPUs (AMD EPYC).", "r²SCAN relaxation, 6 runs (77 to 82 atoms): 43 to 112 s each on 16 vCPUs (Intel Xeon).", "r²SCAN single point, 6 runs (77 to 82 atoms): 7 to 16 s each on 16 vCPUs (Intel Xeon).", "HSE06 single point, 6 runs (77 to 82 atoms): 21 to 35 s each on 16 vCPUs (Intel Xeon)."]}